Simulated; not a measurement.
{"formula": "KPSeS2", "space_group": "Immm", "property": "effective masses", "method": {"name": "r²SCAN+rVV10 without spin–orbit coupling or phonons, as the bare bands' conductivity masses, averaged over each edge's carriers at 300 K", "program": "The DFT code and BoltzTraP2 26.3.1", "known_error": "In our tests against HSE06 with spin–orbit coupling, r²SCAN's mean masses were 8% off for the electrons of 12 semiconductors and 13% off for the holes of nine, which were mostly too light."}, "notes": ["A carrier's mass is the harmonic mean over directions.", "The distance to the next band is the least at one k-point, among the states within 0.1 eV of the edge.", "Coordinates of k are in the reciprocal axes of the conventional cell.", "The remaining notes are on the crystal's structure and ground state.", "The gap in r²SCAN+rVV10 is typically 20 to 30% too narrow, by our tests."], "values": {"electron_mass_mₑ": 0.69, "electron_masses_by_direction_mₑ": {"along c": 0.51, "along a": 0.59, "along b": 1.5}, "electron_density_of_states_mass_mₑ": 1.7, "effective_density_of_conduction_states_at_300_K_per_cm3": 5.8e+19, "conduction_bottom_at": "zone-boundary point k = (0, 0.5, 0.5)", "distance_to_the_next_conduction_band_eV": 0.6, "hole_mass_mₑ": 1.1, "hole_masses_by_direction_mₑ": {"along a": 0.67, "along c": 1.2, "along b": 3.3}, "hole_density_of_states_mass_mₑ": 2.9, "effective_density_of_valence_states_at_300_K_per_cm3": 1.2e+20, "valence_top_at": "Γ", "distance_to_the_next_valence_band_eV": 0.0}, "structure": {"cell": {"a": 6.91, "b": 8.161, "c": 9.348}, "sites": [["K", "4g", 0, 0.2545, 0], ["P", "4i", 0, 0, 0.333], ["Se", "4h", 0, 0.2072, 0.5], ["S", "8m", 0.2454, 0, 0.2241]], "relaxed_in": "r²SCAN+rVV10", "starting_structure": "a calculated one, made by putting other elements into a structure from the Materials Project or the Crystallography Open Database and relaxing it with the learned potential PET-OMat"}, "ground_state": {"method": "r²SCAN+rVV10", "program": "dft", "energy_above_hull_meV_per_atom": 12, "magnetic_order": "none"}, "run_times": {"this_property": ["r²SCAN+rVV10 single point with band energies (10 atoms, 45 k-points, bands at 46 k-points): 31 s on 4 vCPUs (Intel Xeon).", "r²SCAN+rVV10 single point with band energies, 5 runs (10 atoms, 45 k-points): from 11 s (bands at 176 k-points) to 18 s (bands at 320 k-points) on 16 vCPUs (Intel Xeon), summing to 70 s.", "BoltzTraP2, band interpolation and Boltzmann transport (10 atoms, 5 bands, 619 irreducible k-points): 20 s on 4 vCPUs (AMD EPYC).", "Together these used 22 vCPU-minutes."]}}